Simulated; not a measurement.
{"fragment": "SiCl2F", "formula": "SiCl2F", "face": "TaSi₂(10-12)", "about": "Part of a network of reactions for the thermal atomic layer deposition of TaSi2 on itself. The slab was cut from the crystal at rev-vdW-DF2's lattice (a = 4.800, c = 6.586 Å), and is 7.6 Å thick, with its lowest 52% of atoms held and Si outermost. In rev-vdW-DF2 it had the lowest surface energy of 24 endings of 6 low-index faces that aren't polar, each in its smallest cell, at chemical potentials midway between those of the film's equilibria with its two neighbouring solids. In rev-vdW-DF2's tests of this slab with Cl, CO and an adatom, a finer k-mesh than the energies' moved an energy of adsorption by up to 0.009 eV (0.6%), a wider cell (where the site was the same) by 0.01 eV (0.7%), and more held layers by 0.06 eV (3.8%), where the percentages are of those energies' mean size.", "method": "Plane-wave PAW DFT. rev-vdW-DF2 made the structures and vibrations, from starts that learned potentials proposed, and r²SCAN+rVV10, optB88-vdW and RPBE are single points on those structures. optB88-vdW is close kin to rev-vdW-DF2, so their agreement shows little, and RPBE has no dispersion, so it binds large fragments too weakly. A star marks what is adsorbed. Each fragment is alone in its cell on a clean face, where a film that grows is crowded and rough. Energies are electronic, with no zero-point energy unless they say so. The slab is Ta27Si60, with its lowest 45 atoms held, in a cell of 1.53 nm² by 25 Å, with a dipole correction. Its k-mesh is 2×2 shifted for structures and 3×3 shifted for energies, which are extrapolated from a Gaussian smearing of 0.2 eV. Each energy had a search for lower electronic states. rev-vdW-DF2's also tested for a magnet, and the other methods have spin only where it found one. Free molecules and solids were relaxed in rev-vdW-DF2 too, in cells and meshes of their own, and each method has one cutoff for them and the slab. Atoms count as bonded within 1.22 times the sum of their covalent radii plus 0.1 Å, and hollows of different stacking aren't told apart. Wavenumbers are with the slab held still, so by the reduced mass the stretch of a bond to one of its atoms is too low, by up to about half where that atom is much the lighter.", "search": "The learned potential PET-MAD relaxed 112 starts, which were made by docking it at random sites. It then tried 64 changes to the lowest. Another learned potential relaxed 144 more starts. DFT relaxed 5 of the proposed structures.", "known_errors": ["Against 9 binding energies of H, O and small molecules on Ru, Rh and Ir, derived from measurements, the mean absolute error was 0.33 eV (29% of the mean size) in rev-vdW-DF2, 0.49 (43%) in r²SCAN+rVV10, 0.33 (29%) in optB88-vdW and 0.29 (25%) in RPBE. In rev-vdW-DF2, all of them were too strong. RPBE's error is mostly that of NH₃ and two alkanes, which it binds too weakly or not at all. In rev-vdW-DF2, 7 differences between them of over 0.2 eV (0.61 on average) were 25% off, and 100% had the right sign. So rev-vdW-DF2 missed our pass mark (0.2 eV and 25%, with differences under 50% off and 85% right in sign). Trends between faces are barely tested. No measured case had a halogen, a precursor or a large ligand, or was on Mo or a compound.", "A random 75 early fragments were searched again, about three times as hard and from another seed. In rev-vdW-DF2 that found a state over 0.1 eV lower (3% of a mean formation energy) in 6 of them, by at most 0.8 eV. The larger ones among them had had about 50 to 65 starts on PET-MAD, where later ones have 112."], "first_starts_that_became_something_else_on_PET-MAD": {"SiClF* + Cl*": 18, "SiCl* + Cl* + F*": 1, "SiF* + 2 Cl*": 1}, "formation_energy_eV": {"reaction": "HF(g) + SiH4(g) + 2 HCl(g) → SiCl2F* + 3.5 H2(g)", "rev-vdW-DF2": -3.66, "r²SCAN+rVV10": -3.8, "optB88-vdW": -3.78, "RPBE": -2.63, "range": "1.17 eV, 34% of their mean size (0.14 eV without RPBE)", "signs": "agree"}, "in_rev-vdW-DF2": {"bonded": "Si to 1 Ta", "bonds_to_the_slab_Å": {"Si2–Ta(s)": [2.63]}, "own_bonds_Å": {"F1–Si2": 1.62, "Si2–Cl3": 2.11, "Si2–Cl4": 2.11}, "bader_charge_e": -0.46, "bader_charges_e": {"F1": -0.86, "Si2": 1.89, "Cl3": -0.74, "Cl4": -0.74}, "work_function_eV": {"clean": 4.94, "with_it": 5.52}, "d_band_centre_of_the_bonded_atoms_when_clean_eV": 0.62, "largest_move_of_a_slab_atom_Å": 0.09, "wavenumbers_cm-1": "21 30 35 104 113 151 180 231 299 455 474 806", "poses_and_their_eV_above_it_on_the_structures_mesh": [["Si to 1 Ta", 0.0], ["Si to 1 Ta; Cl to 1 Ta", 0.01], ["Si to 1 Si and 1 Ta; Cl to 1 Ta", 0.12], ["Si to 1 Ta; Cl to 1 Si", 0.14]], "structure_Å": "F1 0.00 0.00 2.62; Si2 1.11 -0.91 1.87; Cl3 0.78 -2.83 2.71; Cl4 2.90 -0.31 2.80; Ta(s) 1.11 -0.79 -0.75"}, "run_times": ["a search for a fragment's poses with the learned potential PET-MAD (91 atoms): 405 s on 16 vCPUs (AMD EPYC).", "relaxations with a learned potential, and not DFT (91 atoms): 16 s on one shared H100.", "rev-vdW-DF2 relaxation of a slab, 6 runs (87 to 91 atoms): 36 to 207 s each on 16 vCPUs (AMD EPYC).", "rev-vdW-DF2 single point on a slab, with a search for lower electronic states, 3 runs (87 to 91 atoms): 24 to 328 s each on 16 vCPUs (AMD EPYC).", "r²SCAN+rVV10 single point on a slab, with a search for lower electronic states, 2 runs (87 to 91 atoms): 135 to 253 s each on 16 vCPUs (AMD EPYC).", "optB88-vdW single point on a slab, with a search for lower electronic states, 2 runs (87 to 91 atoms): 43 to 121 s each on 16 vCPUs (AMD EPYC).", "RPBE single point on a slab, with a search for lower electronic states, 2 runs (87 to 91 atoms): 48 to 49 s each on 16 vCPUs (AMD EPYC).", "rev-vdW-DF2 force constants of an adsorbate by finite differences in the DFT code (91 atoms): 486 s on 16 vCPUs (AMD EPYC)."]}